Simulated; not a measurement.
{"layers_of": "CH3O", "formula": "CH3O", "series": "Only the coverage changes.", "face": "Al₃Ta(110)", "about": "Part of a network of reactions for the thermal atomic layer deposition of Al3Ta on itself. The slab was cut from the crystal at rev-vdW-DF2's lattice (a = 3.846, c = 8.550 Å), and is 8.1 Å thick, with its lowest 57% of atoms held and Al outermost. In rev-vdW-DF2 it had the lowest surface energy of 23 endings of 9 low-index faces that aren't polar, each in its smallest cell, at chemical potentials midway between those of the film's equilibria with its two neighbouring solids. In rev-vdW-DF2's tests of this slab with Cl, CO and an adatom, a finer k-mesh than the energies' moved an energy of adsorption by up to 0.01 eV (0.7%), a wider cell (where the site was the same) by 0.01 eV (0.6%), and more held layers by 0.04 eV (2.3%), where the percentages are of those energies' mean size.", "method": "Plane-wave PAW DFT in our DFT code. rev-vdW-DF2 made the structures and vibrations, from starts that learned potentials proposed, and r²SCAN+rVV10, optB88-vdW and RPBE are single points on those structures. optB88-vdW is close kin to rev-vdW-DF2, so their agreement shows little. RPBE has no dispersion, so it binds large fragments too weakly, to the slab and to each other. A star marks what is adsorbed. Energies are electronic, with no zero-point energy unless they say so. PET-MAD ran with D3 dispersion. The slab is Al66Ta18, with its lowest 48 atoms held, in a cell of 1.40 nm² by 25 Å, with a dipole correction. Its k-mesh is 2×2 shifted for structures and 3×3 for energies, which are extrapolated from a Gaussian smearing of 0.2 eV. Each energy had a search for lower electronic states. rev-vdW-DF2's also tested for a magnet, and the other methods have spin only where it found one. Each layer is the lowest that was found with every copy whole and touching the slab, and with no atom of the slab over about 1.8 Å from its site. It has to repeat with the cell, so an order that doesn't fit is missed. Copies may not come within bonding distance, of about 1.25 single bonds, except by metal, Si or B atoms, or as bare P. Nothing here tests a layer against breaking up, or against a compound of the film.", "known_errors": ["Against 9 binding energies of H, O and small molecules on Ru, Rh and Ir, derived from measurements, the mean absolute error was 0.33 eV (29% of the mean size) in rev-vdW-DF2, 0.49 (43%) in r²SCAN+rVV10, 0.33 (29%) in optB88-vdW and 0.29 (25%) in RPBE. In rev-vdW-DF2, all of them were too strong. RPBE's error is mostly that of NH₃ and two alkanes, which it binds too weakly or not at all. In rev-vdW-DF2, 7 differences between them of over 0.2 eV (0.61 on average) were 25% off, and 100% had the right sign. So rev-vdW-DF2 missed our pass mark (0.2 eV and 25%, with differences under 50% off and 85% right in sign). Trends between faces are barely tested. No measured case had a halogen, a precursor or a large ligand, or was on Mo or a compound.", "Against the 7 densest layers seen in vacuum on Ru and Rh, the mean absolute error was 0.10 of a layer (17% of the mean size) in rev-vdW-DF2, 0.14 (23%) in r²SCAN+rVV10, 0.10 (17%) in optB88-vdW and 0.08 (14%) in RPBE. Ours end where one more molecule binds by under 30 kT, partly at assumed temperatures, and Cl's and Br's were 56% and 31% too dense in rev-vdW-DF2, though slow sticking may limit the measured ones. Against 2 measured falls of binding with coverage on Ru, the mean absolute error was 0.18 eV (41% of the mean size) in rev-vdW-DF2, 0.15 (34%) in r²SCAN+rVV10, 0.18 (40%) in optB88-vdW and 0.07 (16%) in RPBE. So rev-vdW-DF2 met our pass mark (20% in the layers, and 0.2 eV and 50% in the falls). No measured case was of a large ligand, or on Mo or a compound.", "For 42 random fragments and faces, a search twice as long from another seed differed by 0.010 eV a copy on average over 216 counts (4% of their mean change with coverage), and 0.24 at worst, where no atom of the slab had moved by over 0.8 Å. Where one had, it was 0.037 eV a copy on average over 69 counts (11% of their mean change with coverage), and 0.23 at worst.", "In 54 random cases with no spin in the narrower cells, VASP's r²SCAN+rVV10 gave the changes in a copy's mean energy with coverage within 0.011 eV of this program's on average (2.4% of their mean size), and 0.05 eV at worst."], "search": "At each count the learned potential PET-MAD began 80 to 96 relaxations, of ordered and random arrangements and of changes to the lowest. Another learned potential also ranked the lowest, with short anneals. DFT relaxed up to 5 of each count, and a lower one may exist.", "reaction": "CH4(g) + H2O(g) → CH3O* + 1.5 H2(g)", "how_to_read": "A further copy's energy is the mean for those added since the row before. Structures have z from the clean slab's highest atom, and leave out H. Distances between copies leave out H. Only the last listed copy vibrates, with everything else still, and it needn't be a typical one.", "clean_face_in_rev-vdW-DF2": {"sides_Å": [[10.88, 0.0], [-2.72, 12.82]], "repeats_of_its_smallest_cell": 6, "work_function_eV": 4.01, "highest_atoms_Å": "Ta 2.72 0.00 -1.26; Ta 8.16 0.00 -1.26; Ta 5.44 4.28 -1.26; Ta 0.00 4.27 -1.26; Ta 2.72 8.55 -1.26; Ta 8.16 8.55 -1.26; Al 5.44 0.00 -1.05; Al 0.00 0.00 -1.05; Al 8.16 4.28 -1.05; Al 2.72 4.27 -1.05; Al 5.44 8.55 -1.05; Al 0.00 8.55 -1.05; Al 6.80 2.14 0.00; Al 1.36 2.14 0.00; Al -1.36 6.41 0.00; Al 4.08 6.41 0.00; Al 6.80 10.69 0.00; Al 1.36 10.69 0.00; Al 4.08 2.14 0.00; Al 9.52 2.14 0.00; Al 6.80 6.41 0.00; Al 1.36 6.41 0.00; Al 4.08 10.69 0.00; Al -1.36 10.69 0.00"}, "layers": [{"copies": 1, "per_nm²": 0.7, "in_rev-vdW-DF2": {"copies_by_their_bonds": {"O to 2 Al": 1}, "bonds_to_the_slab_Å": {"O–Al": "1.91"}, "mean_bader_charge_e": -0.97, "work_function_eV": 3.82, "largest_move_of_a_slab_atom_Å": 0.1, "the_last_copy's_wavenumbers_cm-1": "46 96 129 214 330 363 956 1123 1149 1412 1433 1439 2917 2989 3009", "structure_Å": "C 0.00 7.66 2.47; O 0.00 6.68 1.41"}}, {"copies": 4, "per_nm²": 2.9, "in_rev-vdW-DF2": {"copies_by_their_bonds": {"O to 2 Al": 4}, "bonds_to_the_slab_Å": {"O–Al": "1.87 to 1.88"}, "to_the_nearest_other_copy_Å": "2.81", "mean_bader_charge_e": -0.96, "work_function_eV": 3.37, "the_last_copy's_wavenumbers_cm-1": "57 106 146 214 343 458 978 1126 1148 1411 1429 1434 2899 2975 3007", "structure_Å": "C 2.72 5.08 2.51; O 2.72 6.07 1.46; C 8.16 5.08 2.51; O 8.16 6.07 1.46; C 0.00 7.75 2.51; O 0.00 6.76 1.46; C 5.44 7.74 2.51; O 5.44 6.76 1.46"}}, {"copies": 6, "per_nm²": 4.3, "in_rev-vdW-DF2": {"copies_by_their_bonds": {"O to 2 Al": 6}, "bonds_to_the_slab_Å": {"O–Al": "1.87 to 1.92"}, "to_the_nearest_other_copy_Å": "2.78 to 2.98", "mean_bader_charge_e": -0.96, "work_function_eV": 3.09, "largest_move_of_a_slab_atom_Å": 0.26, "the_last_copy's_wavenumbers_cm-1": "57 107 146 216 341 458 980 1127 1149 1409 1427 1434 2893 2965 2999", "structure_Å": "C 0.01 7.73 2.48; O 0.01 6.74 1.44; C 5.43 7.75 2.50; O 5.43 6.75 1.47; C 7.88 1.75 2.73; O 8.05 2.37 1.45; C 0.23 0.80 2.45; O 0.10 1.86 1.47; C 8.19 5.31 2.63; O 8.17 6.14 1.46; C 2.71 5.08 2.50; O 2.72 6.06 1.45"}}, {"copies": 8, "per_nm²": 5.7, "in_rev-vdW-DF2": {"copies_by_their_bonds": {"O to 2 Al": 8}, "bonds_to_the_slab_Å": {"O–Al": "1.87 to 1.89"}, "to_the_nearest_other_copy_Å": "2.77 to 2.84", "mean_bader_charge_e": -0.96, "work_function_eV": 2.88, "largest_move_of_a_slab_atom_Å": 0.24, "the_last_copy's_wavenumbers_cm-1": "130 135 184 188 337 476 996 1129 1162 1416 1433 1438 2916 2981 3005", "structure_Å": "C 0.17 7.87 2.41; O 0.02 6.79 1.47; C 5.28 7.87 2.41; O 5.42 6.79 1.47; C 8.16 3.09 2.67; O 8.16 2.38 1.43; C 2.72 2.13 2.87; O 2.72 2.50 1.49; C -0.16 0.68 2.41; O -0.02 1.76 1.47; C 5.60 0.68 2.41; O 5.46 1.76 1.47; C 8.16 6.42 2.87; O 8.16 6.05 1.49; C 2.72 5.46 2.67; O 2.72 6.17 1.43"}}, {"copies": 10, "per_nm²": 7.2, "in_rev-vdW-DF2": {"copies_by_their_bonds": {"O to 2 Al": 10}, "bonds_to_the_slab_Å": {"O–Al": "1.89 to 1.92"}, "to_the_nearest_other_copy_Å": "2.72 to 2.85", "mean_bader_charge_e": -0.96, "work_function_eV": 2.76, "largest_move_of_a_slab_atom_Å": 0.2, "the_last_copy's_wavenumbers_cm-1": "83 147 212 267 355 434 964 1120 1150 1415 1438 1446 2926 3017 3052", "structure_Å": "C 2.58 3.02 2.65; O 2.62 2.23 1.44; C 8.29 3.05 2.61; O 8.26 2.23 1.44; C 0.10 9.83 2.65; O 0.09 10.61 1.44; C 5.46 5.43 2.48; O 5.44 6.47 1.48; C 8.15 12.07 2.45; O 8.16 11.03 1.47; C 5.33 9.81 2.63; O 5.34 10.61 1.44; C 5.44 0.77 2.47; O 5.44 1.81 1.47; C 8.13 7.44 2.46; O 8.16 6.38 1.48; C -0.03 5.53 2.56; O 0.00 6.55 1.54; C 2.74 7.11 2.64; O 2.72 6.20 1.52"}}, {"per_nm²": 8.6, "in_rev-vdW-DF2": {"bonds_to_the_slab_Å": {"O–Al": "1.87 to 1.92"}, "to_the_nearest_other_copy_Å": "2.73 to 2.74", "mean_bader_charge_e": -0.95, "work_function_eV": 2.62, "largest_move_of_a_slab_atom_Å": 0.21, "the_last_copy's_wavenumbers_cm-1": "135 195 213 217 355 483 1002 1130 1189 1419 1439 1442 2910 2981 3019", "structure_Å": "C 2.72 9.61 2.44; O 2.72 10.71 1.51; C 0.01 0.91 2.46; O 0.00 1.96 1.48; C 5.45 0.91 2.46; O 5.44 1.96 1.48; C 8.16 5.36 2.51; O 8.16 6.27 1.41; C 0.00 11.46 2.53; O 0.00 10.48 1.49; C 8.17 2.32 2.93; O 8.16 2.26 1.51; C 5.44 11.46 2.53; O 5.44 10.48 1.49; C 8.16 9.61 2.44; O 8.16 10.71 1.51; C 0.00 7.41 2.62; O 0.00 6.59 1.44; C 5.44 7.41 2.62; O 5.44 6.59 1.44; C 2.73 2.32 2.93; O 2.72 2.27 1.51; C 2.72 5.36 2.51; O 2.72 6.27 1.41"}}, {"copies": 16, "per_nm²": 11.5, "in_rev-vdW-DF2": {"copies_by_their_bonds": {"O to 2 Al": 8, "O to 1 Al": 4, "O to 2 Al and 1 Ta": 4}, "bonds_to_the_slab_Å": {"O–Al": "1.78 to 1.98", "O–Ta": "2.44 to 2.60"}, "to_the_nearest_other_copy_Å": "2.66 to 2.85", "mean_bader_charge_e": -0.91, "work_function_eV": 2.52, "largest_move_of_a_slab_atom_Å": 1.4, "the_last_copy_is_bonded": "O to 2 Al and 1 Ta", "the_last_copy's_wavenumbers_cm-1": "265 301 341 368 472 479 984 1132 1215 1393 1447 1464 2997 3089 3106", "structure_Å": "C 2.48 10.43 2.90; O 2.54 10.78 1.52; C 7.92 10.43 2.90; O 7.98 10.78 1.52; C 4.72 0.72 3.87; O 4.73 0.67 2.48; C 10.16 0.72 3.87; O 10.17 0.67 2.48; C -0.26 7.10 2.89; O -0.13 6.63 1.54; C 5.18 7.11 2.89; O 5.31 6.63 1.54; C 2.06 2.00 3.02; O 2.40 2.04 1.63; C 7.50 2.01 3.02; O 7.84 2.04 1.63; C 5.16 11.39 2.57; O 5.24 10.36 1.55; C -0.28 11.39 2.57; O -0.20 10.36 1.55; C 7.61 5.07 3.70; O 7.57 5.08 2.31; C 2.18 5.06 3.70; O 2.13 5.08 2.31; C 4.86 3.50 1.93; O 5.10 2.69 0.74; C -0.58 3.50 1.93; O -0.34 2.69 0.74; C 7.97 7.89 1.74; O 8.00 7.05 0.57; C 2.53 7.89 1.74; O 2.56 7.05 0.57"}}, {"copies": 17, "per_nm²": 12.2, "in_rev-vdW-DF2": {"copies_by_their_bonds": {"O to 2 Al": 7, "O to 2 Al and 1 Ta": 5, "O to 1 Al": 5}, "bonds_to_the_slab_Å": {"O–Al": "1.78 to 1.98", "O–Ta": "2.45 to 2.65"}, "to_the_nearest_other_copy_Å": "2.64 to 2.83", "mean_bader_charge_e": -0.9, "work_function_eV": 2.45, "largest_move_of_a_slab_atom_Å": 1.47, "the_last_copy_is_bonded": "O to 1 Al", "the_last_copy's_wavenumbers_cm-1": "200 238 308 319 352 409 1096 1146 1160 1445 1447 1463 2822 2853 2902", "structure_Å": "C 7.86 10.88 2.82; O 7.99 10.87 1.41; C -0.56 3.56 1.91; O -0.30 2.79 0.70; C 1.98 1.78 2.94; O 2.39 2.05 1.60; C 7.48 2.12 2.96; O 7.83 2.16 1.58; C 4.96 12.06 1.86; O 5.18 11.34 0.62; C 2.12 4.85 3.70; O 2.09 4.97 2.31; C -0.27 9.78 2.89; O -0.11 10.38 1.60; C 4.66 0.73 3.88; O 4.60 0.58 2.50; C -0.46 6.54 3.03; O -0.20 6.56 1.63; C 5.11 9.28 3.66; O 4.97 9.26 2.27; C 7.60 5.07 3.74; O 7.55 5.06 2.35; C 7.77 7.91 1.78; O 7.93 7.07 0.61; C 2.45 10.76 3.08; O 2.63 10.68 1.67; C 4.82 3.43 1.87; O 5.07 2.59 0.71; C 2.32 7.76 1.91; O 2.50 7.01 0.69; C 4.95 6.35 2.99; O 5.22 6.41 1.58; C -0.81 0.80 3.80; O -0.72 0.80 2.42"}}, {"copies": 18, "per_nm²": 12.9, "in_rev-vdW-DF2": {"copies_by_their_bonds": {"O to 2 Al": 6, "O to 2 Al and 1 Ta": 6, "O to 1 Al": 6}, "bonds_to_the_slab_Å": {"O–Al": "1.81 to 1.95", "O–Ta": "2.52"}, "to_the_nearest_other_copy_Å": "2.67 to 2.81", "mean_bader_charge_e": -0.9, "work_function_eV": 2.37, "largest_move_of_a_slab_atom_Å": 1.23, "the_last_copy_is_bonded": "O to 1 Al", "the_last_copy's_wavenumbers_cm-1": "193 232 272 313 349 395 1097 1147 1157 1441 1448 1459 2825 2861 2899", "structure_Å": "C 7.57 10.65 2.98; O 7.89 10.67 1.59; C -0.56 3.50 1.89; O -0.28 2.74 0.68; C 2.13 2.10 2.98; O 2.45 2.12 1.59; C 7.57 2.10 2.98; O 7.89 2.12 1.59; C -0.56 12.05 1.89; O -0.28 11.29 0.68; C 4.88 12.05 1.89; O 5.16 11.29 0.68; C 2.06 5.01 3.76; O 2.07 4.97 2.37; C -0.66 9.28 3.76; O -0.65 9.25 2.37; C 4.78 0.73 3.76; O 4.79 0.70 2.37; C -0.59 6.37 2.98; O -0.27 6.39 1.59; C 4.78 9.28 3.77; O 4.79 9.25 2.37; C 7.50 5.01 3.76; O 7.51 4.97 2.37; C 7.60 7.77 1.89; O 7.88 7.01 0.68; C 2.13 10.65 2.98; O 2.45 10.67 1.59; C 4.88 3.50 1.89; O 5.16 2.74 0.68; C 2.16 7.77 1.89; O 2.44 7.01 0.68; C 4.85 6.37 2.98; O 5.17 6.39 1.59; C -0.66 0.73 3.76; O -0.65 0.70 2.37"}}], "denser_layers": "With 19 copies DFT's relaxations left no such layer: one of the slab's atoms left its site (1 start). So the last row is where the search ended, and a real layer may saturate before or after it.", "unevenness": "In rev-vdW-DF2 these counts lie above patches of a thinner and a denser layer: 17 (0.28 eV a cell). Either the copies gather into islands, or the denser layer rebuilds the face, or the cell or the search missed a lower arrangement.", "doubts": ["Some of these results are doubtful; see the notes after them."], "notes_on_the_results": {"doubts": ["With 16, 17, 18 in the cell, atoms of the slab move by up to 1.5 Å, which the listed structures don't show. So those energies include a lifting of atoms or a rebuilding of the face, which wasn't searched for itself. They can lie several eV a cell above the lowest, so no further copy's energy is listed between such a row and the next."]}, "run_times": ["a search for a fragment's layers with the learned potential PET-MAD (194 atoms): 5,577 s on 16 vCPUs (Intel Xeon).", "anneals by molecular dynamics, and relaxations with a learned potential, and not DFT, 10 runs (89 to 179 atoms): 95 to 149 s each on one shared H100.", "relaxations with a learned potential, and not DFT, 10 runs (89 to 179 atoms): 1 to 4 s each on one shared H100.", "rev-vdW-DF2 relaxation of a slab in our DFT code, 40 runs (84 to 179 atoms): 35 to 387 s each on 16 vCPUs (AMD EPYC, Intel Xeon).", "rev-vdW-DF2 single point on a slab in our DFT code, with a search for lower electronic states, 11 runs (84 to 174 atoms): 18 to 514 s each on 16 vCPUs (AMD EPYC, Intel Xeon).", "r²SCAN+rVV10 single point on a slab in our DFT code, with a search for lower electronic states, 10 runs (84 to 174 atoms): 126 to 306 s each on 16 vCPUs (AMD EPYC).", "optB88-vdW single point on a slab in our DFT code, with a search for lower electronic states, 10 runs (84 to 174 atoms): 29 to 158 s each on 16 vCPUs (AMD EPYC).", "RPBE single point on a slab in our DFT code, with a search for lower electronic states, 10 runs (84 to 174 atoms): 28 to 83 s each on 16 vCPUs (AMD EPYC).", "rev-vdW-DF2 force constants of an adsorbate by finite differences in our DFT code, 9 runs (89 to 174 atoms): 660 to 907 s each on 16 vCPUs (AMD EPYC)."]}